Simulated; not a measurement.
{"subject": "Diffusion of one Co adatom on monolayer h-BN under 1.5% of biaxial tension", "series": ["Adatoms on monolayer h-BN under 1.5% of biaxial tension, in which the adatom changes", "Co adatoms on monolayer h-BN, under strain, in which the biaxial strain changes"], "substrate": "The cell has B₂₅N₂₅ and one adatom, in 12.68 × 12.68 Å at 60°, and is 15.5 Å high. The sheet is free-standing, with no atom held, and its unstrained r²SCAN+rVV10 lattice constant is 2.499 Å. The clean slab was relaxed in each semilocal method, also from one random shake, which found nothing lower by over 0.02 eV.", "method": {"r²SCAN+rVV10": "Plane-wave PAW in the DFT code, with a cutoff of 510 eV (the middle of a smooth one), 2 × 2 k-points centred on Γ, Gaussian smearing of 0.01 eV extrapolated to zero, and a dipole correction. Spin is collinear, with a free moment. Each site and saddle is converged to 0.03 eV/Å on DFT's own forces, and each saddle's DFT curvature along its path is negative or nearly zero, unless a doubt says otherwise. Forces had an SCF tolerance of 1e-6 eV an atom, which is looser than the default. Each energy had the default, and the program's search for lower electronic states.", "rev-vdW-DF2": "Converged in the same way at its own lattice constant (+0.4%), with a cutoff of 510 eV. Its points began at r²SCAN+rVV10's, and it had no search of its own for other sites or paths.", "PBEsol": "Converged in the same way at its own lattice constant (+0.2%), with a cutoff of 510 eV. Its points began at r²SCAN+rVV10's, and it had no search of its own for other sites or paths.", "HSE06+D3(BJ)": "Single points on r²SCAN+rVV10's structures, at 510 eV, with the search for lower electronic states. D3 has its published weights, under which its coefficients can jump along a path, so the barriers are HSE06's without it. Only each route's highest saddle was repeated.", "search": "The learned potential PET-OMat-S v1.0.0, corrected to this case's 20 r²SCAN+rVV10 points, proposed the structures. From 6 unlike places it found 1 site and traced 1 path between sites. Exchange with the surface's atoms isn't covered. Every energy here is DFT's, but which sites a saddle joins, and the stability of each point in other directions, rest on that corrected potential.", "left_out": "The energies have no zero-point or thermal part, and no spin–orbit coupling. The cell is neutral, and the surface has no defects but those named."}, "known_errors": ["Against 87 measured barriers on flat faces, mostly of metals, r²SCAN+rVV10's median error is 26% (0.08 eV), more often too high than too low, which misses our mark of 20%. Between cases that share an adatom or a substrate and differ by over 0.1 eV, it has the right order in 169 of 186 pairs, with a mean error of 47% of the mean difference. The measurements have errors too, and those of different laboratories sometimes differ severalfold. Only 9 of them aren't on metals (Ge(001), Si(001), TiO2(110), graphene), and there the median error is 31% (0.09 eV), or 26% in PBEsol.", "Against 26 measured adsorption energies of metal atoms, nearly all on metals, r²SCAN+rVV10's median error is 26% (0.53 eV; always guessing the measured median gives 15%), and it binds too strongly in 21. That misses our mark of 10%.", "A harder search from other starts, begun on another potential, was made for 10 random cases of this sort. It changed 1 of 8 barriers by over 0.03 eV (+0.03 eV), and 1 more had a value in only one of the searches. Rearranged structures are only met by chance, and it met one over 0.1 eV below the usual search's lowest in none of those cases. In one its lowest site was 0.4 eV (15%) higher.", "In 5 random cases on sheets, a wider cell changed barriers by a mean of 0.01 eV (2% of their mean size) and at most 0.02 eV, and adsorption energies by a mean of 0.03 eV (1% of their mean size) and at most 0.08 eV. In 1 case the larger cell gave no barrier."], "meanings": "An adsorption energy is from the clean slab and the free atom, and is negative where the atom binds. A barrier for hopping is the highest saddle on the lowest route that was found from the adatom's lowest site to a copy of it, less that site's energy. A structure counts as rearranged, and not as a site, if an atom of the slab has left its place, or if the adatom lies over 2 Å below where it would touch the slab from above (by covalent radii).", "energies_eV": {"barrier for hopping, in the easiest direction": {"r²SCAN+rVV10": 0.144, "HSE06": 0.027}, "adsorption energy": {"r²SCAN+rVV10": -0.807, "HSE06+D3(BJ)": -0.219}}, "agreement_between_methods": ["The barrier for hopping spans 0.254 eV among these 4 methods, or 176% of their mean size.", "The adsorption energy spans 0.755 eV among these 4 methods, or 115% of their mean size.", "They agree on the sign of each energy that more than one of them gives."], "rates_per_second": {"about": "At 25, 100, 250 and 400 °C, for crossing one copy of that saddle from the site that its barrier counts from, by transition-state theory with no tunnelling or recrossing. Every method takes r²SCAN+rVV10's prefactors, which treat the adatom alone, on a held slab, as a quantum harmonic oscillator. The prefactors haven't been checked against measurements, and an error of 0.1 eV in a barrier changes a rate 49-fold at 25 °C and 5.6-fold at 400 °C.", "hopping, in the easiest direction": {"prefactor": "3.5e12, 3.5e12, 3.5e12, 3.5e12 (from vibrations of 2.1, 2.1 and 4.4 THz at the site, and 1.2 and 4.5 THz across the saddle)", "note": "The barrier is under 3 kT from 25 °C in HSE06, and from 250 °C in rev-vdW-DF2, and from 400 °C in r²SCAN+rVV10. The motion is then no longer by separate hops, and the rate is only a scale.", "r²SCAN+rVV10": "1.3e10, 4.0e10, 1.4e11, 2.9e11", "rev-vdW-DF2": "2.6e10, 7.0e10, 2.1e11, 4.0e11", "PBEsol": "6.2e7, 5.6e8, 6.9e9, 2.7e10", "HSE06": "1.2e12, 1.5e12, 1.9e12, 2.2e12", "fastest_over_slowest": "2.0e4, 2.7e3, 2.8e2, 80"}}, "routes_in_r²SCAN+rVV10": {"barrier for hopping, in the easiest direction": "Routes of this height span the whole plane. On the corrected potential one of them has 1 move, of 2.5 Å, and advances by (-2.5, 0.0) Å."}, "sites_and_saddles_in_r²SCAN+rVV10": {"lowest site": {"place": "a hexagon's centre", "nearest_neighbours_A": "2 B at 2.33, 1 B at 2.34, 2 N at 2.34, 1 N at 2.35", "height_over_the_clean_slab's_outermost_atom_A": 1.8, "most_displaced_atom_of_the_slab": "N, by 0.03 Å", "adatom's_Bader_charge_e": 0.13, "adatom's_Hirshfeld_moment_muB": 2.78, "cell's_moment_muB": 3.0, "highest_filled_and_lowest_empty_level_at_the_sampled_k_points_from_the_vacuum_eV": {"r²SCAN+rVV10": [-4.09, -2.25], "HSE06+D3(BJ)": [-4.01, -2.02]}, "atoms_around_the_adatom_A": "Co 0.00 0.00 0.00; B 0.00 -1.47 -1.80; B -1.28 0.75 -1.80; B 1.29 0.75 -1.80; N -1.27 -0.73 -1.83; N 1.27 -0.73 -1.83; N 0.00 1.48 -1.82; B -2.55 -1.46 -1.80; B 2.55 -1.46 -1.80; N 0.00 -2.93 -1.81; B 0.00 2.95 -1.79; N -2.54 1.48 -1.81; N 2.55 1.48 -1.81"}, "saddle of the hop": {"energy_over_the_lowest_site_eV": 0.144, "place": "0.2 Å from a bond's middle", "nearest_neighbours_A": "1 B at 2.11, 1 N at 2.31", "height_over_the_clean_slab's_outermost_atom_A": 2.08, "most_displaced_atom_of_the_slab": "B, by 0.03 Å", "adatom's_Bader_charge_e": 0.11, "adatom's_Hirshfeld_moment_muB": 2.82, "cell's_moment_muB": 3.0, "highest_filled_and_lowest_empty_level_at_the_sampled_k_points_from_the_vacuum_eV": {"r²SCAN+rVV10": [-4.39, -2.68], "HSE06+D3(BJ)": [-4.3, -2.39]}, "adatom's_rough_share_of_the_motion_along_the_path": 0.96, "atoms_around_the_adatom_A": "Co 0.00 0.00 0.00; B 0.43 -0.25 -2.05; N -0.85 0.49 -2.09; N 1.71 0.49 -2.09; N 0.43 -1.73 -2.09; B -0.85 1.96 -2.09; B -2.12 -0.25 -2.09; B 1.70 1.96 -2.09; B -0.85 -2.45 -2.09; N 0.43 2.68 -2.09; N -2.11 -1.71 -2.09; B 2.97 -0.25 -2.08; B 1.70 -2.45 -2.08; N -2.11 2.68 -2.09; N -3.38 0.48 -2.09; N 2.96 -1.71 -2.08"}}, "clean_surface": {"band_edges_on_a_Γ_centred_3x3_mesh_from_the_vacuum_eV": {"r²SCAN+rVV10": [-6.1, -0.86], "HSE06+D3(BJ)": [-6.63, -0.92]}, "the_same_at_the_k_points_of_the_adatom's_runs,_which_can_miss_the_edges": {"r²SCAN+rVV10": [-6.28, -0.86], "HSE06+D3(BJ)": [-6.82, -0.92]}}, "free_atom": {"moment_muB": {"r²SCAN+rVV10": 3.0, "rev-vdW-DF2": 3.0, "PBEsol": 3.0, "HSE06+D3(BJ)": 3.0}}, "run_times": ["r²SCAN+rVV10 scan of a sheet's lattice constant in the DFT code (2 atoms): 7 s on 8 vCPUs (AMD EPYC).", "r²SCAN+rVV10 relaxation of a clean slab (50 atoms): 41 s on 16 vCPUs (AMD EPYC).", "search for sites and paths on the learned potential PET-OMat-S v1.0.0 (51 atoms): 52 s on 8 vCPUs (AMD EPYC).", "r²SCAN+rVV10 single points that steer the search in the DFT code, 6 runs (51 atoms): 49 to 532 s each on 16 vCPUs (AMD EPYC 9755, Intel Xeon).", "search for sites and paths on the learned potential PET-OMat-S v1.0.0, corrected to the DFT points so far, 3 runs (51 atoms): 66 to 181 s each on 8 vCPUs (AMD EPYC, Intel Xeon).", "r²SCAN+rVV10 points that settle a minimum, and its search for lower states, in the DFT code (51 atoms): 299 s on 16 vCPUs (Intel Xeon).", "r²SCAN+rVV10 points that settle a saddle, and its search for lower states, in the DFT code (51 atoms): 337 s on 16 vCPUs (Intel Xeon).", "r²SCAN+rVV10 single point of a clean slab, with the search for lower states, in the DFT code (50 atoms): 85 s on 16 vCPUs (Intel Xeon).", "r²SCAN+rVV10 states of a free atom in the DFT code (1 atoms): 152 s on 8 vCPUs (AMD EPYC).", "r²SCAN+rVV10 single point of a clean slab, for its band edges, in the DFT code (50 atoms): 13 s on one H100.", "r²SCAN+rVV10 single points for the adatom's vibrations in the DFT code, 2 runs (51 atoms): 390 to 452 s each on 16 vCPUs (Intel Xeon).", "rev-vdW-DF2 scan of a sheet's lattice constant in the DFT code (2 atoms): 8 s on 8 vCPUs (AMD EPYC).", "rev-vdW-DF2 relaxation of a clean slab, 2 runs (50 atoms): 16 to 57 s each on 16 vCPUs (AMD EPYC 9755, Intel Xeon 6975P-C).", "rev-vdW-DF2 single point of a clean slab, with the search for lower states, in the DFT code (50 atoms): 41 s on 16 vCPUs (Intel Xeon).", "rev-vdW-DF2 states of a free atom in the DFT code (1 atoms): 67 s on 8 vCPUs (AMD EPYC).", "rev-vdW-DF2 points that settle a minimum, and its search for lower states, in the DFT code (51 atoms): 71 s on 16 vCPUs (AMD EPYC).", "rev-vdW-DF2 points that settle a saddle, and its search for lower states, in the DFT code (51 atoms): 369 s on 16 vCPUs (Intel Xeon).", "PBEsol scan of a sheet's lattice constant in the DFT code (2 atoms): 7 s on 8 vCPUs (AMD EPYC).", "PBEsol relaxation of a clean slab, 2 runs (50 atoms): 7 to 58 s each on 16 vCPUs (AMD EPYC 9755).", "PBEsol single point of a clean slab, with the search for lower states, in the DFT code (50 atoms): 41 s on 16 vCPUs (Intel Xeon).", "PBEsol states of a free atom in the DFT code (1 atoms): 52 s on 8 vCPUs (AMD EPYC).", "PBEsol points that settle a minimum, and its search for lower states, in the DFT code (51 atoms): 71 s on 16 vCPUs (AMD EPYC).", "PBEsol points that settle a saddle, and its search for lower states, in the DFT code (51 atoms): 293 s on 16 vCPUs (Intel Xeon).", "HSE06+D3(BJ) single point of a clean slab, with the search for lower states, in the DFT code (50 atoms): 25 s on one H100.", "HSE06+D3(BJ) states of a free atom in the DFT code (1 atoms): 136 s on 8 vCPUs (AMD EPYC).", "HSE06+D3(BJ) single point of a clean slab, for its band edges, in the DFT code (50 atoms): 9 s on one H100.", "HSE06+D3(BJ) single points, with the search for lower states, in the DFT code (51 atoms): 52 s on one H100."]}